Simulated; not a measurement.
{"formula": "CdReF6", "space_group": "R-3", "property": "relaxed structure and formation energy", "method": {"name": "r²SCAN", "program": "our DFT code", "known_error": "On oxides and halides in our tests, it missed measured formation enthalpies by 0.07 eV per atom and volumes by 1% on average. Its competing phases and elements may have used any of our builds. Put on one zero, their energies agreed within 0.13 meV per atom in nine of ten, but about one magnetic run in fifty ended in another state."}, "notes": ["A learned potential took the relaxation's first steps, and DFT finished it. No distortion of lower symmetry was looked for, except any that an order of spins or orbitals brings, so the crystal may be unstable against one.", "The values with spin–orbit coupling rest on a further run, with no atom moved and the spins started along c. All the others leave it out. In our tests on six compounds, our DFT code and VASP differed by 0.01 eV per atom on average in the coupling's effect on the formation energy.", "The hull is built from a list of measured and predicted phases of these elements, in the same method. Most of those were relaxed by a learned potential and then loosely by DFT, which in a few left the potential's cell as it was.", "In our tests the cohesive energies of 22 transition metals missed by 0.4 eV per atom on average, and a compound carries its elements' errors in proportion.", "The formation energy is relative to hcp Cd, hcp Re and F₂ molecules.", "Our list of phases has no other structure of this formula, so none was compared.", "Its gap is called direct or indirect in the zone of the magnetic cell, which is twice as large as the crystal's primitive cell and folds its bands.", "With spin–orbit coupling a gap in r²SCAN is usually too narrow, so it needn't be nearer the real one than the gap without.", "The magnetic orders were compared without spin–orbit coupling, which is strong on Re, and can change which is lowest.", "r²SCAN can choose the wrong magnetic order, or give one to a crystal that really has none."], "caution": "Some of these results are doubtful; see the notes after them.", "structure": {"cell": {"a": 5.205, "c": 14.893}, "sites": [["Cd", "3a", 0, 0, 0], ["Re", "3b", 0, 0, 0.5], ["F", "18f", 0.0069, 0.3075, 0.5776]], "relaxed_in": "r²SCAN", "before_relaxation": {"source": "a calculated one, made by putting other elements into a structure from the Materials Project or the Crystallography Open Database and relaxing it with the learned potential PET-OMat", "space_group": "R-3", "cell": {"a": 5.413, "c": 14.977}, "sites": [["Cd", "3a", 0, 0, 0], ["Re", "3b", 0, 0, 0.5], ["F", "18f", 0.0213, 0.307, 0.5776]]}}, "values": {"formation_energy_eV_per_atom": -2.386, "energy_above_hull_meV_per_atom": 0, "cohesive_energy_eV_per_atom": 4.12, "band_gap_eV": 2.51, "gap_is_direct": false, "least_direct_gap_eV": 2.53, "density_g_per_cm3": 5.88, "volume_Å3_per_atom": 14.56, "magnetic_order": "antiferromagnetic", "kind_of_order_is_decided_in_this_method": true, "net_moment_μB_per_formula_unit": 0.0, "formation_energy_with_spin_orbit_eV_per_atom": -2.376, "band_gap_with_spin_orbit_eV": 2.21, "dimensions_of_bonding": 3, "is_polar": false, "nearest_neighbours_Å": {"Re–F": 1.96, "Cd–F": 2.23}, "neighbours": {"Cd": "6 F at 2.23 Å [CdF₆ octahedron]", "Re": "6 F at 1.96 Å [ReF₆ octahedron]", "F": "1 Re at 1.96 Å and 1 Cd at 2.23 Å (Re–F–Cd 137°)"}, "shortest_distances_of_other_pairs_Å": {"Cd–Re": 3.9}, "lowest_mixture_of_other_formulas": [{"formula": "ReF4", "space_group": "P-1", "share_of_atoms": 0.625, "formation_energy_eV_per_atom": -2.279, "structure_is_from": "our own calculations"}, {"formula": "CdF2", "space_group": "Fm-3m", "share_of_atoms": 0.375, "formation_energy_eV_per_atom": -2.495, "structure_is_from": "the Materials Project"}], "energy_above_that_mixture_meV_per_atom": -26}, "notes_on_the_results": {"notes": ["The lowest orders that were compared lie within 1 meV per magnetic atom of each other, so in this method the crystal would order only below about 10 K, if at all, unless other pairs of spins couple more strongly.", "Through its 6 F, Cd shares corners with 6 Re. Through its 6 F, Re shares corners with 6 Cd.", "The relaxed crystal is itself among the listed phases, one from our own calculations.", "Without a U, the gap in r²SCAN of a compound with moments on an open d shell can be several times too narrow."]}, "run_times": {"relaxation_and_ground_state": ["Our DFT code, r²SCAN single point, 8 runs: from 5 s (8 atoms, 98 k-points, spin-polarised) to 14 s (8 atoms, 7×7×7 k-mesh, spin-polarised) on 4 vCPUs (AMD EPYC), summing to 63 s.", "Our DFT code, r²SCAN single point, 3 runs (16 atoms, spin-polarised): from 6 s (64 k-points, light settings) to 15 s (200 k-points) on 16 vCPUs (AMD EPYC), summing to 29 s.", "Our DFT code, r²SCAN relaxation (8 atoms, 98 k-points, spin-polarised, 7 steps): 9 s on 4 vCPUs (AMD EPYC).", "Our DFT code, r²SCAN single point with band energies, 4 runs (16 atoms, spin-polarised): from 7 s (30 k-points, bands at 12 k-points) to 28 s (200 k-points, bands at 145 k-points) on 16 vCPUs (AMD EPYC), summing to 70 s.", "Our DFT code, r²SCAN+SOC single point with band energies, 2 runs (16 atoms, 30 k-points): 12 s (bands at 12 k-points) and 17 s (with a search for the band edges over many further k-points) on 16 vCPUs (AMD EPYC).", "Together these used 39 vCPU-minutes."]}}